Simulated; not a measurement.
{"conductor": "Mo (bcc)", "boundary": "Σ17 (530)[001] symmetric tilt boundary", "disorientation_deg": 28.1, "guest": "F", "series": ["The resistance that guests add to the Σ17 (530)[001] symmetric tilt boundary of Mo (bcc)", "The resistance that F adds to conductors' grain boundaries"], "method": "Landauer transmission at zero bias between two semi-infinite perfect crystals, from plane-wave PAW DFT in our DFT code, in r²SCAN, PBEsol and LAK (the meta-GGA of Lebeda, Aschebrock and Kümmel), all on one structure. The junction's potential comes from a slab of 93 atoms, with about 15 Å or more of each crystal, k-points that span 38 Å or more, a Gaussian smearing of 0.1 eV and no search for lower electronic states. Each crystal's potential comes from a bulk run of its own. The plane waves fade out smoothly around 570 eV in r²SCAN, 510 eV in PBEsol and 570 eV in LAK. The conductance per area, G, is averaged over the electrons' energies at 300 K, with the atoms at rest, and is summed over 1,107 inequivalent k-points in r²SCAN, which the program refined. With G₁ and G₂ the perfect crystals' ballistic conductances, the specific resistance is 1/G − (1/G₁ + 1/G₂)/2, a formula that takes the arriving electrons' directions to be randomised. 1 fΩ m² is 10⁻¹⁵ Ω m². Those sizes and methods are of the cell with 3.46 guests per nm². The clean boundary has the same cutoffs, in its own repeat.", "structure_found_by": "The clean boundary is flat, ordered and at 0 K. 2,924 trials on interatomic potentials, ranked by the learned potential PET-MAD, proposed its forms. r²SCAN relaxed the best in a periodic bicrystal, whose boundaries are about 13 Å apart, and this is the lowest that ended soundly, or the simplest that ties with it. It was then set between two perfect crystals at r²SCAN's lattice, which were held at the offset of that bicrystal's grains, and r²SCAN relaxed the 20 Å between them again, in a slab with about 7 Å or more of each. At 1.15 guests per nm², a learned potential proposed the guest's sites, r²SCAN relaxed 7 of them, and the lowest sound one was taken. Each denser cell starts from that site in a smaller repeat, with no new search, so it needn't be the lowest form at its coverage, and whether it would form wasn't calculated. Every cell was relaxed as a bicrystal with guests at one of its two boundaries, whose grains could part and slide, and then between perfect crystals as the clean one was. The guests are an ordered array, and not a random one. The dilute guest had no moment over 0.1 μB, so no cell has spin.", "tests": "On 15 ordered grain boundaries in 11 conductors, 25 Å of each crystal in the slab changed the resistance by at most 0.5%. Relaxing a region about 10 Å thicker around each of those boundaries changed its resistance by at most 2%. As a second code, SIESTA with TBtrans repeated 200 of our smaller ordered boundaries in PBEsol, on the same structures and by the same formula. Of those, 95 had a guest, and 183 were drawn at random. It gave no result on 2 more. Our DFT code's whole resistance differed from SIESTA's by a median 1.3%, and by at most 20%. In seven null tests, in which the guest was the host's own atom in a shaken supercell, the resistance came within 1.5% of the clean boundary's, and our margin for a real change is twice that. Without the refined run, what the guests add in the main method moved by a median 0.2% of the clean boundary's resistance, and by at most 3%, in 51 cells of 19 cases. A null test at copper's coherent twin was then 3.6% off, so without that run the margin is 7% at a boundary that reflects under a tenth.", "lab_check": "We found no usable measurement of what a known amount of an impurity adds to a boundary's resistance. On elemental metals' clean boundaries this method missed its lab check, as in earlier studies, since real polycrystals resisted up to several times as much.", "the_dilute_site": {"about": "In r²SCAN, PBEsol and RPBE, on r²SCAN's structures, scaled to each method's lattice, at a fixed length and at 0 K. A negative energy favours the boundary over the guest's lowest site in the bulk. In 20 tests, twice the area moved such an energy by about 0.04 eV on average (3 to 6% of the mean size), and by 0.2 eV at most. The lab check above isn't of these energies.", "sort": "an added atom", "distance_from_the_boundary's_plane_A": 0.0, "segregation_energy_eV": {"r²SCAN": -2.38, "PBEsol": -2.21, "RPBE": -2.07}}, "by_coverage": [{"guests_per_nm2": 1.15, "guests'_spacing_along_their_rows_and_between_those_A": [9.5, 9.2], "doubts": ["Some of these results are doubtful; see the notes after them."], "results": {"r²SCAN": {"specific_resistance_fOhm_m2": 0.94, "conductance_per_fOhm_m2": 0.5632, "perfect_crystal's_ballistic_conductance_per_fOhm_m2": 1.2, "percent_of_channels_reflected": 52.9, "program's_estimate_of_the_k_sum's_error_in_the_conductance_percent": 0.8}, "PBEsol": {"specific_resistance_fOhm_m2": 0.892, "conductance_per_fOhm_m2": 0.5877, "perfect_crystal's_ballistic_conductance_per_fOhm_m2": 1.24, "percent_of_channels_reflected": 52.4, "program's_estimate_of_the_k_sum's_error_in_the_conductance_percent": 0.8}, "LAK": {"specific_resistance_fOhm_m2": 1.0, "conductance_per_fOhm_m2": 0.5353, "perfect_crystal's_ballistic_conductance_per_fOhm_m2": 1.16, "percent_of_channels_reflected": 53.7, "program's_estimate_of_the_k_sum's_error_in_the_conductance_percent": 0.8}}, "clean_boundary's_specific_resistance_fOhm_m2": {"r²SCAN": 0.86, "PBEsol": 0.811, "LAK": 0.937}, "added_resistance_fOhm_m2": {"r²SCAN": 0.08, "PBEsol": 0.081, "LAK": 0.066}, "added_as_percent_of_the_clean": {"r²SCAN": 9, "PBEsol": 10, "LAK": 7}, "agreement": "All 3 methods with a value have it raise the resistance, by 7% to 10%.", "in_r²SCAN": {"guest's_neighbours_within_1.25_times_its_shortest_bonds_A": {"Mo": [2.1, 2.22, 2.23, 2.27, 2.35]}, "widening_over_the_clean_boundary_A": 0.08, "grains'_slide_from_the_start_A": 0.1, "largest_change_in_a_distance_under_3.5_A_from_the_start_A": 0.07, "guest's_Bader_charge_e": -0.82}, "notes_on_the_results": {"doubts": ["In r²SCAN and PBEsol and LAK this cell or the clean one lacks the second, refined self-consistent run, so their difference is less sure."]}}, {"guests_per_nm2": 3.46, "guests'_spacing_along_their_rows_and_between_those_A": [3.2, 9.2], "doubts": ["Some of these results are doubtful; see the notes after them."], "results": {"r²SCAN": {"specific_resistance_fOhm_m2": 0.964, "conductance_per_fOhm_m2": 0.5561, "perfect_crystal's_ballistic_conductance_per_fOhm_m2": 1.2, "percent_of_channels_reflected": 53.6, "program's_estimate_of_the_k_sum's_error_in_the_conductance_percent": 0.9}, "PBEsol": {"specific_resistance_fOhm_m2": 0.917, "conductance_per_fOhm_m2": 0.5794, "perfect_crystal's_ballistic_conductance_per_fOhm_m2": 1.24, "percent_of_channels_reflected": 53.2, "program's_estimate_of_the_k_sum's_error_in_the_conductance_percent": 0.9}, "LAK": {"specific_resistance_fOhm_m2": 1.03, "conductance_per_fOhm_m2": 0.5289, "perfect_crystal's_ballistic_conductance_per_fOhm_m2": 1.16, "percent_of_channels_reflected": 54.3, "program's_estimate_of_the_k_sum's_error_in_the_conductance_percent": 0.8}}, "clean_boundary's_specific_resistance_fOhm_m2": {"r²SCAN": 0.86, "PBEsol": 0.811, "LAK": 0.937}, "added_resistance_fOhm_m2": {"r²SCAN": 0.104, "PBEsol": 0.106, "LAK": 0.09}, "added_as_percent_of_the_clean": {"r²SCAN": 12, "PBEsol": 13, "LAK": 10}, "agreement": "All 3 methods with a value have it raise the resistance, by 10% to 13%.", "in_r²SCAN": {"guest's_neighbours_within_1.25_times_its_shortest_bonds_A": {"Mo": [2.21, 2.28, 2.3, 2.31, 2.35]}, "widening_over_the_clean_boundary_A": 0.33, "grains'_slide_from_the_start_A": 1.84, "largest_change_in_a_distance_under_3.5_A_from_the_start_A": 1.82, "guest's_Bader_charge_e": -0.82}, "notes_on_the_results": {"doubts": ["From its start at the searched site the grains slid by 1.8 Å, and neighbours' distances changed by up to 1.8 Å. So the boundary has changed its form, and the added resistance includes that.", "In r²SCAN and PBEsol and LAK this cell or the clean one lacks the second, refined self-consistent run, so their difference is less sure."]}}], "the_boundary": {"about": "In r²SCAN, for the clean boundary in the periodic bicrystal. A bond joins atoms within 3.8 Å. An atom is disturbed if its neighbours lie, as a root mean square, over a tenth of the shortest bond from their places in either grain.", "lattice_constants_A": [3.151, 3.151, 3.151], "energy_J_m2": 2.053, "excess_volume_A3_per_A2": 0.22, "repeat's_area_A2": 28.9, "the_boundary's_plane_is": "a glide plane", "disturbed_atoms_per_nm2": 34.6, "net_bonds_missing_per_nm2": 6.9, "shortest_distances_A": {"bicrystal": {"Mo–Mo": 2.45}, "bulk": {"Mo–Mo": 2.73}}}, "structure_at_3.46_guests_per_nm2": {"guest's_place_among_the_atoms_between_counted_from_0": 18, "repeat_in_the_plane_A": [[3.1508, 0.0, 0.0], [-1.5754, 9.186, 0.0]], "lower_crystal": {"fills_the_heights_below_A": 3.353, "vectors_A": [[3.1508, 0.0, 0.0], [1.5754, 9.186, 0.0], [1.5754, 2.1614, 0.5404]], "atoms_A": [["Mo", 0.392, 1.201, 6.325]]}, "atoms_between_A": [["Mo", -1.184, 8.77, 3.624], ["Mo", 1.967, 1.741, 4.166], ["Mo", 0.392, 3.902, 4.704], ["Mo", 1.967, 6.069, 5.245], ["Mo", 0.391, 8.225, 5.782], ["Mo", 0.391, 1.21, 6.335], ["Mo", 1.967, 3.364, 6.863], ["Mo", 0.391, 5.514, 7.408], ["Mo", -1.184, 7.692, 7.94], ["Mo", 1.967, 0.663, 8.487], ["Mo", 0.391, 2.817, 9.047], ["Mo", 1.967, 4.975, 9.559], ["Mo", 0.391, 7.147, 10.082], ["Mo", 0.391, 0.135, 10.642], ["Mo", 1.966, 2.283, 11.169], ["Mo", 0.391, 4.401, 11.714], ["Mo", 1.966, 6.635, 12.166], ["Mo", 0.39, 8.748, 12.844], ["F", 1.964, 1.857, 13.337], ["Mo", 0.39, 6.127, 14.169], ["Mo", 1.966, 3.974, 14.182], ["Mo", 0.392, 1.347, 14.943], ["Mo", 0.391, 8.566, 15.586], ["Mo", 1.966, 6.387, 16.225], ["Mo", 0.39, 4.171, 16.522], ["Mo", 1.965, 2.068, 17.04], ["Mo", -1.185, 9.09, 17.722], ["Mo", 0.39, 6.903, 18.288], ["Mo", 1.965, 4.714, 18.755], ["Mo", 0.39, 2.594, 19.274], ["Mo", 1.965, 0.444, 19.829], ["Mo", -1.186, 7.453, 20.403], ["Mo", 0.39, 5.28, 20.933], ["Mo", 1.965, 3.128, 21.456], ["Mo", 0.39, 0.976, 22.002], ["Mo", 0.39, 7.996, 22.545], ["Mo", 1.965, 5.83, 23.09]], "upper_crystal": {"fills_the_heights_above_A": 23.357, "vectors_A": [[-3.1508, 0.0, 0.0], [-1.5754, -9.186, 0.0], [-1.5754, -2.1614, 0.5404]], "atoms_A": [["Mo", 0.389, 9.614, 19.845]]}}, "run_times": ["r²SCAN relaxation between two leads, in our DFT code (62 atoms): 21 s on one H200.", "r²SCAN relaxation of a bicrystal and its third vector, in our DFT code, 2 runs (144 to 145 atoms): 215 to 599 s each on 32 vCPUs (AMD EPYC 9755, Intel Xeon).", "r²SCAN relaxation between two leads, in our DFT code, 2 runs (63 to 187 atoms): 229 to 760 s each on 32 vCPUs (AMD EPYC 9755, Intel Xeon).", "r²SCAN transmission in our DFT code, in which at least one calculation stopped for want of memory: 770 s on 32 vCPUs (AMD EPYC).", "r²SCAN transmission in our DFT code (277 atoms): 471 s on one H100.", "PBEsol transmission in our DFT code, in which at least one calculation stopped for want of memory (277 atoms): 1,765 s on 32 vCPUs (AMD EPYC 9755).", "PBEsol transmission in our DFT code, 2 runs (92 to 277 atoms): 115 to 399 s each on one H100.", "LAK transmission in our DFT code, in which at least one calculation stopped for want of memory: 424 s on 32 vCPUs (AMD EPYC).", "LAK transmission in our DFT code (277 atoms): 537 s on one H100.", "r²SCAN transmission in our DFT code, 2 runs (92 to 93 atoms): 1,883 to 2,530 s each on 32 vCPUs (Intel Xeon).", "LAK transmission in our DFT code, 2 runs (92 to 93 atoms): 1,602 to 3,102 s each on 32 vCPUs (AMD EPYC, Intel Xeon).", "r²SCAN relaxation of a bicrystal and its third vector, in our DFT code, 2 runs (48 to 49 atoms): 75 to 300 s each on 16 vCPUs (Intel Xeon 6975P-C, Intel Xeon Platinum 8488C).", "PBEsol transmission in our DFT code (93 atoms): 2,747 s on 32 vCPUs (AMD EPYC 9755)."]}